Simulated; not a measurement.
{"series": "N adatoms on faces of Ag", "what_changes": "the face", "about": "These values are gathered from the members' own records, and the series may have further members that aren't given here. A pair of members is compared in the methods that have both. The methods disagree on it if two put it in opposite orders, each by more than any stated margin, and it's otherwise too close to tell if one is within that margin. Signs are counted likewise. A percentage is null where the mean size is within the margin. Agreement between methods doesn't show that they're right.", "quantities": [{"quantity": "barrier for hopping, in the easiest direction, in eV", "methods_and_checks": ["Plane-wave PAW in the DFT code. Sites and paths were searched on a learned potential that was corrected to each member's first method, and were converged in every semilocal one, while any hybrid's values are single points. A barrier for hopping is the highest saddle on the lowest route that was found from the adatom's lowest site to a copy of it, less that site's energy. On flat faces, mostly of metals, r²SCAN+rVV10's barriers have a median error of 26% against 87 measurements, which misses our mark of 20%."], "members": [{"member": "Ag(100)", "r²SCAN+rVV10": 1.045, "PBEsol": 1.099, "RPBE": 0.769}, {"member": "Ag(110)", "r²SCAN+rVV10": 0.239, "PBEsol": 0.2, "RPBE": 0.166}, {"member": "Ag(111)", "r²SCAN+rVV10": 0.281, "PBEsol": 0.342, "RPBE": 0.286}], "agreement": {"margin": 0.02, "all methods": {"on_each_member's_sign": {"agree": 3, "disagree": 0}, "on_each_pair's_order": {"agree": 3, "disagree": 0}}, "PBEsol against r²SCAN+rVV10": {"on_each_member's_sign": {"agree": 3, "disagree": 0}, "on_each_pair's_order": {"agree": 3, "disagree": 0}, "mean_difference": 0.0253, "mean_absolute_difference_as_percent_of_the_mean_size": 9.8, "mean_absolute_difference_in_changes_between_members_as_percent_of_their_mean_size": 12.4}, "RPBE against r²SCAN+rVV10": {"on_each_member's_sign": {"agree": 3, "disagree": 0}, "on_each_pair's_order": {"agree": 3, "disagree": 0}, "mean_difference": -0.115, "mean_absolute_difference_as_percent_of_the_mean_size": 22.6, "mean_absolute_difference_in_changes_between_members_as_percent_of_their_mean_size": 34.9}}}, {"quantity": "adsorption energy, in eV", "methods_and_checks": ["Plane-wave PAW in the DFT code. Sites and paths were searched on a learned potential that was corrected to each member's first method, and were converged in every semilocal one, while any hybrid's values are single points. An adsorption energy is from the clean slab and the free atom, and is negative where the atom binds. Against 26 measured adsorption energies of metal atoms, nearly all on metals, r²SCAN+rVV10's median error is 26% (0.53 eV; always guessing the measured median gives 15%), and it binds too strongly in 21. That misses our mark of 10%."], "members": [{"member": "Ag(100)", "r²SCAN+rVV10": -2.531, "PBEsol": -3.242, "RPBE": -2.303}, {"member": "Ag(110)", "r²SCAN+rVV10": -2.178, "PBEsol": -2.861, "RPBE": -1.936}, {"member": "Ag(111)", "r²SCAN+rVV10": -1.705, "PBEsol": -2.56, "RPBE": -1.72}], "agreement": {"margin": 0.02, "all methods": {"on_each_member's_sign": {"agree": 3, "disagree": 0}, "on_each_pair's_order": {"agree": 3, "disagree": 0}}, "PBEsol against r²SCAN+rVV10": {"on_each_member's_sign": {"agree": 3, "disagree": 0}, "on_each_pair's_order": {"agree": 3, "disagree": 0}, "mean_difference": -0.75, "mean_absolute_difference_as_percent_of_the_mean_size": 35.1, "mean_absolute_difference_in_changes_between_members_as_percent_of_their_mean_size": 20.8}, "RPBE against r²SCAN+rVV10": {"on_each_member's_sign": {"agree": 3, "disagree": 0}, "on_each_pair's_order": {"agree": 3, "disagree": 0}, "mean_difference": 0.152, "mean_absolute_difference_as_percent_of_the_mean_size": 7.6, "mean_absolute_difference_in_changes_between_members_as_percent_of_their_mean_size": 31.1}}}]}